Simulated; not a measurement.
{"formula": "La2CeN3", "space_group": "C2/c", "property": "relaxed structure and formation energy", "method": {"name": "r²SCAN", "program": "dft", "known_error": "On compounds other than oxides and halides in our tests, it missed measured formation enthalpies by 0.06 eV per atom and volumes by 1.6% on average. Its competing phases and elements may have used any of our builds. Put on one zero, their energies agreed within 0.13 meV per atom in nine of ten, but about one magnetic run in fifty ended in another state."}, "notes": ["A learned potential took the relaxation's first steps, and DFT finished it. No distortion of lower symmetry was looked for, except any that an order of spins or orbitals brings, so the crystal may be unstable against one.", "The hull is built from a list of measured and predicted phases of these elements, in the same method. Most of those were relaxed by a learned potential and then loosely by DFT, which in a few left the potential's cell as it was.", "The states at the Fermi level are averaged over about 0.1 eV.", "A label such as La1 counts that element's sites, in the structure's order.", "The formation energy is relative to double hcp La, fcc Ce and N₂ molecules.", "Our list of phases has no other structure of this formula, so none was compared.", "r²SCAN leaves the 4f electron of trivalent Ce at the Fermi level, which can make an insulator a metal. A partly filled 4f shell has several states in r²SCAN, and a calculation can end in one that is up to 0.1 eV per atom above the lowest.", "r²SCAN can give a metal moments that are too large, or that the real one lacks, and can choose the wrong order.", "The moment on Ce is the spin alone, without the orbital moment, which opposes the spin and is usually larger."], "caution": "Some of these results are doubtful; see the notes after them.", "structure": {"cell": {"a": 6.405, "b": 11.081, "c": 6.379, "beta": 109.43}, "sites": [["La", "4e", 0, 0.2485, 0.25], ["La", "4e", 0, 0.584, 0.25], ["Ce", "4e", 0, 0.9189, 0.25], ["N", "4c", 0.25, 0.25, 0], ["N", "8f", 0.2294, 0.0767, 0.499]], "relaxed_in": "r²SCAN", "before_relaxation": {"source": "a calculated one from the Alexandria database", "space_group": "C2/c", "cell": {"a": 6.393, "b": 11.048, "c": 6.36, "beta": 109.44}, "sites": [["La", "4e", 0, 0.2491, 0.25], ["La", "4e", 0, 0.584, 0.25], ["Ce", "4e", 0, 0.9186, 0.25], ["N", "4c", 0.25, 0.25, 0], ["N", "8f", 0.2237, 0.0751, 0.4988]]}}, "values": {"formation_energy_eV_per_atom": -1.586, "energy_above_hull_meV_per_atom": 4, "cohesive_energy_eV_per_atom": 5.95, "band_gap_eV": 0.0, "states_at_fermi_level_per_eV_per_atom": 0.57, "unenhanced_sommerfeld_coefficient_mJ_per_K2_per_mol_of_atoms": 1.35, "density_g_per_cm3": 7.15, "volume_Å3_per_atom": 17.79, "magnetic_order": "antiferromagnetic", "kind_of_order_is_decided_in_this_method": false, "net_moment_μB_per_formula_unit": 0.0, "dimensions_of_bonding": 3, "is_polar": false, "nearest_neighbours_Å": {"Ce–N": 2.49, "La–N": 2.6}, "neighbours": {"La1": "6 N (2 at 2.60, 2 at 2.61 and 2 at 2.73 Å), 5 Ce (1 at 3.65, 2 at 3.69 and 2 at 3.72 Å) and 7 La (6 at 3.69 and 1 at 3.72 Å) [LaN₆ octahedron, angles 86 to 92°]", "La2": "6 N (2 at 2.61, 2 at 2.63 and 2 at 2.71 Å), 7 La (6 at 3.69 and 1 at 3.72 Å) and 5 Ce (4 at 3.69 and 1 at 3.71 Å) [LaN₆ octahedron, angles 85 to 95°]", "Ce": "6 N (2 at 2.49, 2 at 2.51 and 2 at 2.63 Å), 10 La at 3.65 to 3.72 Å and 2 Ce at 3.66 Å [CeN₆ octahedron, angles 86 to 93°]", "N1": "4 La at 2.61 Å and 2 Ce at 2.63 Å", "N2": "2 Ce at 2.49 and 2.51 Å and 4 La at 2.60 to 2.73 Å"}, "lowest_mixture_of_other_formulas": [{"formula": "LaCeN2", "space_group": "R-3m", "share_of_atoms": 0.667, "formation_energy_eV_per_atom": -1.619, "structure_is_from": "the Materials Project"}, {"formula": "LaN", "space_group": "I4mm", "share_of_atoms": 0.333, "formation_energy_eV_per_atom": -1.531, "structure_is_from": "our own calculations"}], "energy_above_that_mixture_meV_per_atom": 4}, "notes_on_the_results": {"notes": ["Through its 6 N, each La shares edges with 7 La and 5 Ce, and corners with 4 La (La–N–La 174 to 180°) and 2 Ce. Through its 6 N, Ce shares edges with 10 La and 2 Ce, and corners with 4 La and 2 Ce (Ce–N–Ce 180°).", "The LaN in the mixture lies 12 meV per atom below a measured form, which is in space group Fm-3m (COD 1537959).", "The relaxed crystal is itself among the listed phases, one from Alexandria.", "The magnetic order is undecided, since the lowest states are too close to rank with confidence."]}, "run_times": {"relaxation_and_ground_state": ["The learned potential PET-MAD, first guess at the structure, which DFT may not use (12 atoms): 17 s on 4 vCPUs (AMD EPYC).", "r²SCAN single point, 2 runs (12 atoms): 30 s (180 k-points, light settings) and 43 s (60 k-points, spin-polarised) on 4 vCPUs (Intel Xeon).", "r²SCAN single point, 16 runs (spin-polarised): from 8 s (12 atoms, 192 k-points, light settings) to 55 s (24 atoms, 96 k-points, light settings) on 16 vCPUs, summing to 7.1 min.", "r²SCAN relaxation (12 atoms, 192 k-points, spin-polarised, 5 steps): 40 s on 16 vCPUs (Intel Xeon).", "r²SCAN single point with band energies (24 atoms, 240 k-points, bands at 200 k-points, spin-polarised): 79 s on 16 vCPUs (AMD EPYC).", "Together these used 2.5 vCPU-hours."]}}